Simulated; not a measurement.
{"formula": "Ba2AgP", "space_group": "R-3m", "property": "spin–orbit splittings at the band edges", "method": {"name": "r²SCAN with spin–orbit coupling", "program": "dft", "known_error": "In our tests on 11 semiconductors with no atom heavier than tellurium, r²SCAN's split-off energies were typically 5% under the measured ones (in Carrier and Wei, arXiv:cond-mat/0403409), while its gaps are usually too narrow, and its spin splittings have had only one test against measurement (Sakano et al., arXiv:1205.3005)."}, "notes": ["The bands, and so the gap, were made self-consistent with spin–orbit coupling, with no atom moved.", "The crystal has an inversion, which with time reversal keeps every level twofold, so no band's spins are split.", "Coordinates of k are in the reciprocal axes of the conventional cell."], "caution": "The crystal's structure or ground state is in some doubt; see the notes after the results.", "structure": {"cell": {"a": 4.685, "c": 23.815}, "sites": [["Ba", "6c", 0, 0, 0.2371], ["Ag", "3a", 0, 0, 0], ["P", "3b", 0, 0, 0.5]], "relaxed_in": "r²SCAN+rVV10", "starting_structure": "a calculated one from the Alexandria database"}, "values": {"r²SCAN_gap_without_the_coupling_eV": 0.86, "r²SCAN_gap_with_the_coupling_eV": 0.86, "valence_top_at": "near k = (0.24, 0.25, 1.44)", "conduction_bottom_at": "zone-boundary point k = (0.5, 0, 0.5)", "valence_spin_splitting_meV": 0, "valence_spin_splitting_coefficient_α_eV_Å": 0, "conduction_spin_splitting_meV": 0, "conduction_spin_splitting_coefficient_α_eV_Å": 0}, "ground_state": {"method": "r²SCAN+rVV10", "program": "dft", "energy_above_hull_meV_per_atom": 129, "magnetic_order": "none"}, "notes_on_the_results": {"notes": ["Without the coupling, neither edge is a threefold level that lies clear of the other bands, so no split-off energy is given.", "The remaining notes are on the crystal's structure and ground state.", "At its size, the gap in r²SCAN+rVV10 is typically 20 to 40% too narrow, by our tests, and can be under half the real one."]}, "run_times": {"this_property": ["r²SCAN single point, 2 runs (4 atoms): 5 s (64 k-points) and 9 s (256 k-points) on 4 vCPUs (AMD EPYC).", "r²SCAN single point with band energies, 2 runs (4 atoms, 196 k-points): 6 s (bands at 13 k-points) and 11 s (bands at 98 k-points) on 4 vCPUs (AMD EPYC).", "r²SCAN+SOC single point with band energies (4 atoms, 108 k-points, with a search for the band edges over many further k-points): 6 s on 16 vCPUs (AMD EPYC).", "Together these used 3.7 vCPU-minutes."]}}